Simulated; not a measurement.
{"formula": "TaMn4Ni15", "space_group": "P4/mmm", "property": "magnetocrystalline anisotropy and orbital moments", "method": {"name": "r²SCAN with spin–orbit coupling, in the projected form, by second variation, summed by tetrahedra", "program": "dft", "known_error": "On 20 ferromagnetic metals in our tests, given their measured structures and orders, it had the measured easy direction for 16 and the anisotropy constant within a factor of two for 10, but another order can reverse its sign. r²SCAN has no unique form for spins that can tilt. On 60 random magnets with small cells, in the DFT code but with smearing, older PAW data and coarser k-meshes, the spin–orbit part in its multicollinear form, which we trust less, differed from the projected form's by a median of 21%, and had the other sign for 6. In the projected form, second variation came within 10% of self-consistent runs for 56 of the 58 of those that had both."}, "notes": ["These values belong to the calculated collinear order, which may well not be the real one, and another order would have others.", "With so heavy an element, second variation can be a third off a self-consistent result.", "The anisotropy is for 0 K, and includes the dipolar energy. We haven't tested the orbital moments against measurements.", "An element's sites are numbered as they come in the structure.", "The remaining notes are on the crystal's structure and ground state.", "r²SCAN can give a metal moments that are too large, or that the real one lacks, and can choose the wrong order."], "caution": "The crystal's structure or ground state is in some doubt; see the notes after the results.", "values": {"anisotropy_constant_MJ_per_m3": -0.2, "anisotropy_energy_meV_per_magnetic_atom": -0.02, "easy_plane_at_right_angles_to": "c", "direction_is_clear_of_the_k_point_error": true, "field_that_turns_it_out_of_the_plane_T": 0.44, "spin_magnetisation_T": 1.13, "orbital_moments_μB": {"spins along c": {"Ta": 0.005, "Mn1": 0.015, "Mn2": 0.012, "Ni2": 0.037, "Ni3": 0.032, "Ni4": 0.039, "Ni5": 0.014, "Ni6": 0.038}, "spins along a": {"Ta": 0.008, "Mn1": 0.015, "Mn2": 0.012, "Ni2": 0.036, "Ni3": 0.034, "Ni4": 0.039, "Ni5": 0.011, "Ni6": 0.037}}}, "structure": {"cell": {"a": 3.575, "c": 17.777}, "sites": [["Ta", "1a", 0, 0, 0], ["Mn", "2g", 0, 0, 0.2049], ["Mn", "2g", 0, 0, 0.4013], ["Ni", "1c", 0.5, 0.5, 0], ["Ni", "2e", 0, 0.5, 0.5], ["Ni", "2h", 0.5, 0.5, 0.2016], ["Ni", "2h", 0.5, 0.5, 0.4009], ["Ni", "4i", 0, 0.5, 0.1025], ["Ni", "4i", 0, 0.5, 0.3023]], "relaxed_in": "r²SCAN", "starting_structure": "a calculated one from the Alexandria database"}, "ground_state": {"method": "r²SCAN", "program": "dft", "energy_above_hull_meV_per_atom": 6, "magnetic_order": "ferromagnetic", "kind_of_order_is_decided_in_this_method": false}, "notes_on_the_results": {"notes": ["Spin–orbit coupling is added to the collinear state by second variation. In r²SCAN the spin moments within atomic spheres are Ta −0.06, Mn1 3.65, Mn2 3.54, Ni2 0.74, Ni3 0.66, Ni4 0.75, Ni5 0.28, Ni6 0.75 μB. The magnetic atoms are taken to be those of Mn1, Mn2, Ni2, Ni3, Ni4 and Ni6.", "The spins lie in the plane at right angles to c. Along c they cost 0.0201 meV per magnetic atom more, so K = −0.199 MJ/m³, to within about 0.008 from the k-points and how they are summed.", "In meV per magnetic atom, the energy along a less that along c is made of −0.0080 from spin–orbit coupling in second variation with smearing, +0.0003 from removing the smearing and −0.0125 from the dipolar fields between the atoms (without a sample's shape). Half the change in each element's spin–orbit energy is Ta −0.0159, Mn +0.0008, Ni +0.0073. That splits what two elements cause together equally between them, and would add up to the first part if second order were exact.", "Orbital moments are means over a site's atoms, projected on orthogonalised (Löwdin) atomic orbitals, in second variation, and positive where parallel to the atom's spin.", "As a magnet it has no easy axis, and so no magnetic hardness.", "The dipolar part is summed over the spin density of the run without spin–orbit coupling. It leaves out each atom's field on itself, taking an atom to be all the points that lie nearest to it.", "In its projected form, r²SCAN sees the spin density only along the direction that is being tested, so a tilt of the spins away from that direction has no exchange field.", "The finest k-mesh has 2,904 points. The directions' energies are summed on it by tetrahedra, which have no smearing but converge more slowly with the k-mesh. The density, the spin and orbital moments and the elements' shares have a Gaussian smearing of 0.1 eV. The PAW data and the cutoff, of 528 eV, are the defaults of the DFT code.", "The remaining notes are on the crystal's structure and ground state.", "The magnetic order is undecided, since the lowest states are too close to rank with confidence."]}, "run_times": {"this_property": ["r²SCAN single point (20 atoms, 363 k-points, spin-polarised): 63 s on 8 vCPUs (Intel Xeon).", "NumPy and SciPy, dipolar sum over the spin density: 12 s on 8 vCPUs (Intel Xeon).", "r²SCAN single point with force-theorem magnetic anisotropy, continued from the converged state (20 atoms, 363 k-points, 2,904-point k-mesh for the non-self-consistent bands, spin-polarised): 14 min on 8 vCPUs (Intel Xeon).", "Together these used 2.0 vCPU-hours."]}}